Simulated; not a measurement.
{"formula": "Sr4N2IBr", "space_group": "R-3m", "property": "refractive index and optical absorption", "method": {"name": "r²SCAN+rVV10 by independent particles, moved to HSE06's gap, without excitons, local fields, phonons or spin–orbit coupling", "program": "dft", "known_error": "In our tests on 54 crystals with direct gaps over 1.2 eV, it missed the refractive index measured below the gap by 3% on average, while Abbe numbers were about a quarter too high, and absorption near the edge was often only half the measured."}, "notes": ["If p, d or f levels of I form a band edge, spin–orbit coupling mixes them, which can brighten a weak or forbidden transition, though not one that parity forbids.", "The onsets share the error of HSE06's gap. In our tests on 150 semiconductors to which it gave 1 to 4 eV, HSE06 missed the measured gap by 0.3 eV on average, and was up to about 1 eV too narrow in ionic ones.", "Coordinates of k are in the reciprocal axes of the conventional cell.", "The remaining notes are on the crystal's structure and ground state.", "The gap in r²SCAN+rVV10 is typically 20 to 30% too narrow, by our tests."], "structure": {"cell": {"a": 3.955, "c": 44.92}, "sites": [["Sr", "6c", 0, 0, 0.1156], ["Sr", "6c", 0, 0, 0.3901], ["N", "6c", 0, 0, 0.2471], ["I", "3a", 0, 0, 0], ["Br", "3b", 0, 0, 0.5]], "relaxed_in": "r²SCAN+rVV10", "starting_structure": "a calculated one from the Materials Project"}, "values": {"refractive_index_at_long_wavelengths": 2.16, "electronic_permittivity": 4.68, "refractive_index_at_589_nm": 2.29, "refractive_index_at_589_nm_by_polarisation": {"across c": 2.27, "along c": 2.32}, "birefringence_at_long_wavelengths": 0.041, "birefringence_at_589_nm": 0.048, "abbe_number": 11, "onset_of_direct_absorption_at_1_per_μm_eV": 2.91, "onset_above_band_gap_eV": 0.03, "onset_of_direct_absorption_at_10_per_μm_eV": 3.62, "direct_absorption_at_589_nm_per_μm": 0, "efficiency_of_an_ideal_solar_cell_0.5_μm_thick_by_direct_absorption_percent": 5.6}, "ground_state": {"method": "r²SCAN+rVV10", "program": "dft", "energy_above_hull_meV_per_atom": 2, "magnetic_order": "none"}, "notes_on_the_results": {"notes": ["Every transition is moved up by 0.67 eV, which makes the least direct gap 2.88 eV, as in HSE06. That is also its band gap.", "The transition across r²SCAN+rVV10's least direct gap, at the zone-boundary point k = (0, 0.5, 1), is weak: its Kane energy 2|p|²/m is 0.51 eV, as a mean over polarisations (0.53 across c and 0.45 along c). That is summed over the 3 transitions within about 0.03 eV of the lowest. The first transition at that point whose mean Kane energy is 1 eV or more lies 0.76 eV higher.", "The polarisations' onsets lie close together: their spread, from where one reaches 1 per μm to where all do, is 0.01 eV.", "Up to 10 eV, the mean ε₂, smoothed by 0.1 eV, has 5 peaks, of which the lowest in energy and the most prominent are 5.5 at 4.3 eV, 3.7 at 5.9 eV, 5.6 at 7.9 eV and 5.5 at 9.5 eV.", "Sunlight (AM1.5G) offers 2.6 mA/cm² above the band gap of 2.88 eV, of which a film 500 nm thick on a mirror, with no reflection at its front, absorbs 2.4. With only the radiative loss of a perfect absorber with that gap, a film's efficiency would be 5.6%."]}, "run_times": {"this_property": ["HSE06 single point with band energies (8 atoms, 64 k-points, bands at 2 k-points): 25 s on 16 vCPUs (AMD EPYC).", "r²SCAN+rVV10 single point with independent-particle optics (8 atoms, 100 k-points, 95 bands, k·p interpolation between the k-points): 24 s on 4 vCPUs (AMD EPYC).", "r²SCAN+rVV10 single point with independent-particle optics (8 atoms, 100 k-points, 1 k-point for the optics, 35 empty bands): 15 s on 4 vCPUs (AMD EPYC).", "Together these used 9.3 vCPU-minutes."]}}